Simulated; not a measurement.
{"formula": "MgIrPtB", "space_group": "Amm2", "property": "plasma frequency and Fermi velocity", "method": {"name": "r²SCAN", "program": "The DFT code and BoltzTraP2 26.3.1", "known_error": "In our tests on 28 metals, its plasma frequencies missed the measured ones by 13% in the median and were mostly too high, most of all in the magnets Fe and FeSn, at 1.7 and 2.6 times the measured."}, "notes": ["BoltzTraP2 interpolated the bands from 624 irreducible k-points. The sums over the Fermi surface are at 300 K, without spin–orbit coupling. The plasma frequency is Drude's, unscreened. All electrons are taken to have one mean free path λ, which isn't calculated. Correlations that make electrons heavier are left out."], "structure": {"cell": {"a": 2.831, "b": 2.843, "c": 13.071}, "sites": [["Mg", "2a", 0, 0, 0], ["Ir", "2b", 0.5, 0, 0.3438], ["Pt", "2b", 0.5, 0, 0.6477], ["B", "2a", 0, 0, 0.7783]], "relaxed_in": "r²SCAN", "starting_structure": "a calculated one from the Alexandria database"}, "values": {"plasma_frequency_eV": 5.21, "rms_fermi_velocity_1e5_m_per_s": 8.0, "resistivity_times_mean_free_path_1e-16_ohm_m2": 15.3, "lowest_plasma_frequency_eV": 3.82, "highest_plasma_frequency_eV": 6.29, "resistivity_times_mean_free_path_along_best_axis_1e-16_ohm_m2": 10.4, "resistivity_times_mean_free_path_along_worst_axis_1e-16_ohm_m2": 25.8}, "ground_state": {"method": "r²SCAN", "program": "dft", "energy_above_hull_meV_per_atom": 75, "magnetic_order": "none"}, "notes_on_the_results": {"notes": ["The plasma frequency is 6.29 eV along b, 5.23 along c and 3.82 along a, with a root mean square of 5.21. On their own k-mesh, these sums have 0.21 states per eV and atom at the Fermi level.", "The resistivity times λ is 10.4 × 10⁻¹⁶ Ω m² along b, 16.2 along c and 25.8 along a, with a harmonic mean of 15.3."]}, "run_times": {"this_property": ["r²SCAN single point with band energies, 3 runs (4 atoms, 800 k-points): from 16 s (bands at 320 k-points) to 22 s (bands at 258 k-points) on 4 vCPUs (AMD EPYC), summing to 57 s.", "BoltzTraP2, band interpolation and Boltzmann transport, 2 runs (4 atoms, 4 bands): 10 s (624 irreducible k-points) and 11 s (258 irreducible k-points) on 4 vCPUs (AMD EPYC).", "Together these used 5.2 vCPU-minutes."]}}